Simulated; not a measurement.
{"title": "HF breaking the Si–O back bond of (*NH)₂(*O)Si(OH), on amorphous Si₂N₂O with 1.7 NH₂, 3.4 OH and 3.4 NH per nm², at site 1", "sort": "cleavage of a back bond", "process": "chemical etching, by neutral molecules or atoms in a vacuum, with no ions, light or solvent", "equation": "(*NH)₂(*O)Si(OH) + HF(g) → (*NH)₂SiF(OH) + *OH", "notation": "A star marks an atom that is bound to the rest of the solid, a dot a dangling bond, and (g) one molecule or atom in the gas.", "surface": "amorphous Si₂N₂O with 1.7 NH₂, 3.4 OH and 3.4 NH per nm². The values are those of this slab's site 1 alone, and a glass's other sites can differ widely, even with the same formula.", "molecules": ["HF, hydrogen fluoride"], "series": [{"series": "A molecule breaks one of a surface atom's bonds (the proton's relay: none; the surface: amorphous Si₂N₂O with 1.7 NH₂, 3.4 OH and 3.4 NH per nm²; the site: 1; the bond: to *O (a back bond); the atom's end groups: (OH); the atom's bonds to the solid: 3)", "what_changes": "the etchant", "here": "HF"}, {"series": "A molecule breaks one of a surface atom's bonds (the etchant: HF; the surface: amorphous Si₂N₂O with 1.7 NH₂, 3.4 OH and 3.4 NH per nm²; the site: 1; the bond: to *O (a back bond); the atom's end groups: (OH); the atom's bonds to the solid: 3)", "what_changes": "the proton's relay", "here": "none"}, {"series": "A molecule breaks one of a surface atom's bonds (the etchant: HF; the proton's relay: none; the surface: amorphous Si₂N₂O with 1.7 NH₂, 3.4 OH and 3.4 NH per nm²; the site: 1; the atom's end groups: (OH); the atom's bonds to the solid: 3; the kind of bond: one to the solid)", "what_changes": "the bond", "here": "to *O (a back bond)"}, {"series": "A molecule breaks one of a surface atom's bonds (the etchant: HF; the proton's relay: none; the surface: amorphous Si₂N₂O with 1.7 NH₂, 3.4 OH and 3.4 NH per nm²; the site: 1; the bond: to *O (a back bond); the atom's bonds to the solid: 3)", "what_changes": "the atom's end groups", "here": "(OH)"}, {"series": "A molecule breaks one of a surface atom's bonds (the etchant: HF; the proton's relay: none; the atom's end groups: (OH); the atom's bonds to the solid: 3; the kind of bond: one to the solid)", "what_changes": "the surface and its site, and where an atom has unlike bonds the one that breaks", "here": "amorphous Si₂N₂O with 1.7 NH₂, 3.4 OH and 3.4 NH per nm²; site 1; (*NH)₂(*O)Si(OH); bond to *O (a back bond)"}], "method": {"slab": "The slab was cut from a glass that learned NEP potentials quenched from the melt, and that r²SCAN+rVV10 relaxed to zero stress. Its lower part is held, and the cut bonds there are capped with H. The learned PET-MAD-S 1.6 annealed both the glass and the slab's top, and r²SCAN+rVV10 then chose among several forms. For this record DFT relaxed all but the 43 held atoms of the slab's 115 (Si₃₅N₃₈H₂₄O₁₈), in a periodic cell of 10.92 by 10.79 Å at 90° (1.18 nm²) that is 25 Å high. The cell's sides and the held atoms' places were set beforehand, with our DFT code, another plane-wave PAW code.", "dft": "Plane-wave PAW DFT in VASP 6.6.1, with a cutoff of 500 eV, the Γ point alone, Gaussian smearing of 0.01 eV and a dipole correction. Each gas is one molecule in a box, at the same cutoff. The PAW datasets are VASP's F_GW_new, H_GW, N_GW_new, O_GW_new and Si, whose projectors are applied in real space on slabs. Structures were converged on r²SCAN+rVV10's own forces, to 0.03 eV/Å unless a doubt says otherwise, by our optimiser, in which a learned potential only chooses the next point. Each energy is then a single point from a fresh start, with its total moment held at a whole number. Where a closed shell on a slab had orbitals that polarise easily, or a narrow gap, a start with opposed moments was tried too, and a triplet if that won, if the gap was narrow or, in r²SCAN+rVV10, if one atom had filled and empty levels close together. A molecule with a small gap was tried at other total moments. Other methods began from r²SCAN+rVV10's moments, and on a slab kept an open shell's total. The lowest state is given, and that search can miss a lower one. The values in HSE06-D3(BJ), rev-vdW-DF2 and RPBE are such single points on r²SCAN+rVV10's structures, and not those methods' own minima or saddles. RPBE has no dispersion term, so can put a state that dispersion binds, as it does a large adsorbed molecule, far too high. Short launches in RPBE start each run, seed its spins, and print the charges of r²SCAN+rVV10's orbitals, which they then hold still. Their energies and forces, of which VASP can warn, aren't used. HSE06's exact exchange is on VASP's coarser grid (PRECFOCK = Fast), which by an estimate puts about 1% of such cases off by 0.02 to 0.05 eV, or over 10% of a small value.", "search": "Paths were searched with the potential PET-MAD (PET-MAD-S 1.6, learned from r²SCAN without spin), with D3(BJ) added. From 1 choice of reacting atoms it relaxed 152 poses with the bonds half made, tried to climb from 2 of them to saddles, and drove the bonds from 16 other starts, and found 18 paths, repeats included. 5 of the lowest paths were then tried in DFT. The record gives one that runs downhill from the gas if there is one, and otherwise the lowest, preferring those without side reactions. Each saddle has a negative curvature in DFT, and was followed down on both sides. A lower path, or another reaction altogether, may exist. Any barrier between the gas and the path's start wasn't searched for in DFT. Beside those counts, a second search from 22 new starts, with another learned potential, offered DFT two further paths. The path that is given came from it. The lowest product was also sought by a second search, from new starts. Adsorbed forms were then sought again, by 114 relaxations on PET-MAD, this time also keeping those in which a proton passes to a base. Some began on the nearby NH₂ groups, which was only tried for hydrogen halides. DFT relaxed 1 of the new forms, which gave the adsorbed complex.", "zero_point_terms": "They are harmonic, from the vibrations of 11 atoms at and around the reacting bonds, with all the others held. DFT's are from central differences of 0.03 Å, which soften the turning of an X–H, so that a free H₂'s or HF's reads up to about 200i cm⁻¹. "}, "known_errors": ["Where 17 saddles from the same search were set against experiments, mostly for small molecules on silicon and metals, r²SCAN+rVV10's energy from the gas was off by 0.38 eV on average (70% of their mean size), and too low in 16. Against seven measured activation energies of eliminations from silanes, halodisilanes and germanes in the gas, r²SCAN+rVV10 with zero-point terms was off by 0.18 eV on average (8%), and missed our mark on the changes between like reactions (0.28 eV off, or about 100% of their mean size). On those molecules ωB97M-V (7%) and CCSD(T) (5%) met our marks. The highest step of one atom's removal didn't predict the measured activation energies of eight whole etches of Si and SiO₂, and missed our mark. Three of those, all by halogens or their atoms, had a stage for which no path to a stable product was found, and the other five were off by 0.8 eV on average (about 80%). These checks, and any counts of repeated searches, are from calculations in our DFT code, another code. The quickest 26 of 28 steps that were searched afresh in both codes had the same sort of outcome, though in one a search found only a part of the path. Their r²SCAN+rVV10 barriers and other energies differed by a mean 0.018 eV (under 2%), and by at most 0.05 eV but for two reaction energies (0.13 and 0.28 eV), whose searches probably found different products. The other 2 weren't compared.", "In a random 44 steps with a whole barrier, a harder search from another seed moved that by a mean 0.04 eV (3%), and lowered no highest saddle by over 0.05 eV, but in two it found only a barrier 0.3 or 0.5 eV (5 or 48%) higher. Of eight with a partial or stray path, it lowered one by 1.05 eV (75% of those barriers' mean). Of 11 with no barrier, it gave a saddle in one. ", "Energies are electronic ones, extrapolated to no smearing, with no zero-point, thermal or entropy terms and no spin–orbit coupling. They hold for this slab and coverage, and the slab's size wasn't varied for this case.", "A lower adsorbed form may still lie nearby. "], "doubts": ["This is one patch of 1.2 nm² of one glass, whose sites differ from each other and from other patches'. Its top has tetrahedra that share an edge, which may be unusually reactive.", "Some of these results are doubtful; see the notes after them."], "reacting_bonds": {"mechanism_searched": "The reacting Si atom gains F, and the O atom from which it parts gains H.", "site_and_mechanism": "directly", "bonds_to_form": ["Si82–F116", "O69–H117"], "bonds_to_break": ["F116–H117", "Si82–O69"]}, "outcome": "One saddle was found on the path. ", "values": [{"quantity": "barrier", "definition": "The energy of the saddle less that of the adsorbed complex. The path itself starts 0.55 eV above the latter, and no barrier between those two was calculated.", "eV": {"r²SCAN+rVV10": 1.79, "HSE06-D3(BJ)": 1.91, "rev-vdW-DF2": 1.73, "RPBE": 1.85}, "agreement": "The slab's 3 methods with dispersion span 0.18 eV, or 10% of r²SCAN+rVV10's value.", "zero_point_term_to_add_eV": {"r²SCAN+rVV10": 0.02}}, {"quantity": "saddle's energy from the gas", "definition": "The energy of the saddle less that of the reactants apart. It's negative where the saddle lies below the gas's level.", "eV": {"r²SCAN+rVV10": 0.86, "HSE06-D3(BJ)": 1.05, "rev-vdW-DF2": 0.87, "RPBE": 1.34}, "agreement": "The slab's 3 methods with dispersion agree on the sign, and span 0.19 eV, or 22% of r²SCAN+rVV10's value. RPBE, without dispersion, has the same sign as r²SCAN+rVV10.", "zero_point_term_to_add_eV": {"r²SCAN+rVV10": 0.07}}, {"quantity": "reverse barrier", "definition": "The energy of the saddle less that of the path's end.", "eV": {"r²SCAN+rVV10": 1.42, "HSE06-D3(BJ)": 1.47, "rev-vdW-DF2": 1.32, "RPBE": 1.63}, "agreement": "The slab's 3 methods with dispersion span 0.15 eV, or 11% of r²SCAN+rVV10's value.", "zero_point_term_to_add_eV": {"r²SCAN+rVV10": 0.0}}, {"quantity": "adsorption energy", "definition": "The energy of the adsorbed complex less that of the reactants apart. It's negative where the gas binds, before it reacts. Only places near the reacting sites were searched.", "eV": {"r²SCAN+rVV10": -0.93, "HSE06-D3(BJ)": -0.85, "rev-vdW-DF2": -0.86, "RPBE": -0.5}, "agreement": "The slab's 3 methods with dispersion agree on the sign, and span 0.08 eV, or 9% of r²SCAN+rVV10's value. RPBE, without dispersion, has the same sign as r²SCAN+rVV10.", "zero_point_term_to_add_eV": {"r²SCAN+rVV10": 0.05}}, {"quantity": "reaction energy", "definition": "The energy of the path's end less that of the reactants apart. It's negative where the step releases energy. The product is the minimum in which this path ends, and may not be the lowest.", "eV": {"r²SCAN+rVV10": -0.56, "HSE06-D3(BJ)": -0.41, "rev-vdW-DF2": -0.45, "RPBE": -0.28}, "agreement": "The slab's 3 methods with dispersion agree on the sign, and span 0.15 eV, or 27% of r²SCAN+rVV10's value. RPBE, without dispersion, has the same sign as r²SCAN+rVV10.", "zero_point_term_to_add_eV": {"r²SCAN+rVV10": 0.07}}, {"quantity": "reaction energy to the lowest product found", "definition": "The same equation's energy, to the lowest product of a separate search over sites and conformers, which a learned potential proposed and DFT relaxed. No path to that product was calculated. This case's series take this value. Its route or site: directly. In it O69 is bonded to H117 and Si64; Si82 is bonded to F116, O111, N81 and N85; F116 is bonded to Si82; H117 is bonded to O69.", "eV": {"r²SCAN+rVV10": -0.85, "HSE06-D3(BJ)": -0.71, "rev-vdW-DF2": -0.73, "RPBE": -0.52}, "agreement": "The slab's 3 methods with dispersion agree on the sign, and span 0.14 eV, or 16% of r²SCAN+rVV10's value. RPBE, without dispersion, has the same sign as r²SCAN+rVV10."}], "rate_constants": {"about": "log₁₀ of rates in s⁻¹ over one saddle at one site, by harmonic transition-state theory. Each takes its method's energies, and r²SCAN+rVV10's quantum vibrations of the atoms that the zero-point terms cover, with those under 50 cm⁻¹ raised to that. The spread is that of the methods with dispersion. It isn't the whole error, since tunnelling, other paths, anharmonic motion and the other atoms' entropy are left out. None is given where a barrier is too low for the theory, or from a molecule that the method binds by under 3kT. They haven't been checked against measurements, and aren't rates of growth or etching.", "tables": [{"of": "From the gas over the saddle. It's for a free site and an ideal gas at 1 Torr, and holds while adsorbed molecules mostly desorb again. None is given where they would mostly fill the site.", "rates": [{"celsius": 250, "log10_per_second": {"r²SCAN+rVV10": -6.2, "HSE06-D3(BJ)": -8.0, "rev-vdW-DF2": -6.2, "RPBE": -10.8}, "spread_in_decades": 1.8}, {"celsius": 600, "log10_per_second": {"r²SCAN+rVV10": -2.6, "HSE06-D3(BJ)": -3.7, "rev-vdW-DF2": -2.6, "RPBE": -5.4}, "spread_in_decades": 1.1}]}, {"of": "From the adsorbed complex over the saddle. The molecule can desorb instead, so this doesn't rank gases by how readily they react.", "rates": [{"celsius": 25, "log10_per_second": {"r²SCAN+rVV10": -18.0, "HSE06-D3(BJ)": -19.9, "rev-vdW-DF2": -17.0, "RPBE": -18.9}, "spread_in_decades": 2.9}, {"celsius": 250, "log10_per_second": {"r²SCAN+rVV10": -4.7, "HSE06-D3(BJ)": -5.8, "rev-vdW-DF2": -4.1, "RPBE": -5.2}, "spread_in_decades": 1.7}, {"celsius": 600, "log10_per_second": {"r²SCAN+rVV10": 2.4, "HSE06-D3(BJ)": 1.7, "rev-vdW-DF2": 2.7, "RPBE": 2.1}, "spread_in_decades": 1.0}]}, {"of": "Backwards from the path's end over the saddle.", "rates": [{"celsius": 25, "log10_per_second": {"r²SCAN+rVV10": -12.2, "HSE06-D3(BJ)": -13.0, "rev-vdW-DF2": -10.4, "RPBE": -15.6}, "spread_in_decades": 2.6}, {"celsius": 250, "log10_per_second": {"r²SCAN+rVV10": -2.0, "HSE06-D3(BJ)": -2.4, "rev-vdW-DF2": -1.0, "RPBE": -4.0}, "spread_in_decades": 1.4}, {"celsius": 600, "log10_per_second": {"r²SCAN+rVV10": 3.4, "HSE06-D3(BJ)": 3.1, "rev-vdW-DF2": 4.0, "RPBE": 2.2}, "spread_in_decades": 0.9}]}]}, "states": {"about": "All of these are r²SCAN+rVV10's, unless a key names another method. An atom's number is its place in the cell, and a bonded neighbour is any atom within about 1.3 times the sum of the covalent radii, which at a saddle can be a mere contact. Energies count from the surface before the step, with any arriving gas far away. An imaginary wavenumber is from DFT's curvature along a direction that the optimiser's model gave, so its size is roughly a lower limit. Stiff vibrations are the harmonic ones above 1300 cm⁻¹, of the atoms around the reacting bonds alone. A slab's gap and edges are those of the whole thin slab at its k-points, surface states and underside included, so they aren't the material's own. Where a molecule has no bound empty level, its LUMO is a state of its box. The dipole is the whole cell's, and is positive where its positive end is on top. Bader's charges are from VASP's smooth valence density, in basins that critic2 found, and in tests lay up to 0.23 e from those of our DFT code (about 6% of Si's, and 10% of H's). Bader's charges are left out where their basins were doubtful, and on a slab with covalent bonds between like atoms, where their signs can mislead. Hirshfeld's are on another scale, and are usually several times smaller. ", "in_order": [{"state": "the surface before the step", "is": "a minimum", "lengths_Å": {"Si82–O69": 1.66}, "stiff_vibrations_per_cm": [3524, 3574, 3582], "bonded_neighbours_Å": {"O69": "Si64 1.61, Si82 1.66", "Si82": "O111 1.62, O69 1.66, N85 1.70, N81 1.73"}, "bader_charges_e": {"O69": -1.64, "Si82": 3.17}, "hirshfeld_charges_e": {"O69": -0.28, "Si82": 0.52}, "gap_eV": {"r²SCAN+rVV10": 4.44, "HSE06-D3(BJ)": 5.19}, "band_edges_from_the_vacuum_eV": {"r²SCAN+rVV10": {"highest_filled": -5.58, "lowest_empty": -1.14}, "HSE06-D3(BJ)": {"highest_filled": -6.25, "lowest_empty": -1.06}}, "dipole_e_Å": -0.11, "angles_deg": {"Si82–O69–Si64": 122}}, {"state": "the arriving gas", "is": "a molecule of HF", "lengths_Å": {"F116–H117": 0.92}, "stiff_vibrations_per_cm": [4055], "bonded_neighbours_Å": {"F116": "H117 0.92", "H117": "F116 0.92"}, "bader_charges_e": {"F116": -0.77, "H117": 0.77}, "hirshfeld_charges_e": {"F116": -0.22, "H117": 0.22}, "homo_lumo_gap_eV": {"r²SCAN+rVV10": 9.72, "HSE06-D3(BJ)": 10.73}}, {"state": "the adsorbed complex", "is": "a minimum off the path, the lowest that was found with the gas whole, which may lie at another site", "energy_eV": -0.93, "lengths_Å": {"F116–H117": 1.05, "H117–N113": 1.41, "F116–H110": 1.63}, "stiff_vibrations_per_cm": [1845, 3516, 3593, 3620], "bonded_neighbours_Å": {"H110": "O109 0.98", "N113": "H115 1.02, H114 1.02, Si84 1.76", "F116": "H117 1.05", "H117": "F116 1.05"}, "bader_charges_e": {"H110": 0.71, "N113": -1.59, "F116": -0.8, "H117": 0.69, "sum over the atoms from the gas": -0.12}, "hirshfeld_charges_e": {"H110": 0.11, "N113": -0.21, "F116": -0.2, "H117": 0.1}, "gap_eV": {"r²SCAN+rVV10": 4.47, "HSE06-D3(BJ)": 5.26}, "dipole_e_Å": -0.25}, {"state": "the path's start", "is": "a minimum", "energy_eV": -0.38, "lengths_Å": {"Si82–F116": 3.09, "O69–H117": 2.7, "F116–H117": 0.95, "Si82–O69": 1.67}}, {"state": "the saddle", "is": "a saddle", "energy_eV": 0.86, "lengths_Å": {"Si82–F116": 2.04, "O69–H117": 1.03, "F116–H117": 1.49, "Si82–O69": 1.87}, "angles_deg": {"H117–F116–Si82": 71, "O69–Si82–F116": 71, "F116–H117–O69": 128, "Si82–O69–H117": 88}, "imaginary_wavenumber_per_cm": 307, "stiff_vibrations_per_cm": [2705, 3576, 3583, 3828], "bonded_neighbours_Å": {"O69": "H117 1.03, Si64 1.68, Si82 1.87", "Si82": "O111 1.63, O69 1.87, N85 1.69, N81 1.75, F116 2.04", "F116": "Si82 2.04", "H117": "O69 1.03"}, "bader_charges_e": {"O69": -1.56, "Si82": 3.16, "F116": -0.84, "H117": 0.7, "sum over the atoms from the gas": -0.14}, "hirshfeld_charges_e": {"O69": -0.17, "Si82": 0.52, "F116": -0.26, "H117": 0.14}, "gap_eV": {"r²SCAN+rVV10": 4.45, "HSE06-D3(BJ)": 5.24}, "dipole_e_Å": -0.19}, {"state": "the path's end", "is": "a minimum", "energy_eV": -0.56, "lengths_Å": {"Si82–F116": 1.6, "O69–H117": 0.97, "F116–H117": 3.81, "Si82–O69": 3.15}, "stiff_vibrations_per_cm": [3474, 3517, 3704, 3842], "bonded_neighbours_Å": {"O69": "H117 0.97, Si64 1.62", "Si82": "F116 1.60, O111 1.64, N81 1.70, N85 1.70", "F116": "Si82 1.60", "H117": "O69 0.97"}, "bader_charges_e": {"O69": -1.46, "Si82": 3.19, "F116": -0.86, "H117": 0.65, "sum over the atoms from the gas": -0.21}, "hirshfeld_charges_e": {"O69": -0.26, "Si82": 0.54, "F116": -0.19, "H117": 0.14}, "gap_eV": {"r²SCAN+rVV10": 4.45, "HSE06-D3(BJ)": 5.2}, "dipole_e_Å": -0.08}]}, "structures": {"about": "Positions in Å of the reacting groups and the atoms that hold them, with the vacuum along +z. The minima and saddles are r²SCAN+rVV10's. The slab is periodic in its plane, so two bonded atoms may be printed a cell apart.", "the path's start": "Si64 3.68 3.38 13.60; O69 3.18 4.82 14.12; N81 0.58 4.58 15.14; Si82 2.23 5.00 15.48; N85 2.33 6.67 15.79; O111 2.69 4.06 16.71; F116 5.17 5.51 16.24; H117 5.40 5.74 15.35", "the saddle": "Si64 3.71 3.29 13.59; O69 3.32 4.82 14.16; N81 0.73 4.58 15.11; Si82 2.30 5.05 15.71; N85 2.20 6.72 15.85; O111 2.37 3.93 16.90; F116 4.27 5.35 16.15; H117 4.13 5.19 14.68", "the path's end": "Si64 3.72 3.41 13.61; O69 3.43 4.97 13.91; N81 0.39 4.57 15.23; Si82 1.50 5.16 16.38; N85 2.18 6.65 15.91; O111 0.78 5.37 17.84; F116 2.61 4.04 16.66; H117 4.09 5.55 13.49"}, "notes_on_the_results": {"doubts": ["The path's start lies 0.55 eV above the adsorbed complex. No path up to it was converged, so a higher saddle may lie there."]}, "run_times": ["search for the lowest product with the learned potential PET-MAD and D3(BJ) (117 atoms): 593 s on 16 vCPUs (AMD EPYC).", "search for the step's paths with the learned potential PET-MAD and D3(BJ) (117 atoms): 1,667 s on 16 vCPUs (AMD EPYC).", "starts for a second search with the learned potential PET-MAD and D3(BJ) (117 atoms): 342 s on 8 vCPUs (AMD EPYC).", "searches for saddles and their ends with a learned potential, and not DFT (117 atoms): 88 s on one shared H100.", "single points on a second search's paths with the learned potential PET-MAD and D3(BJ) (117 atoms): 156 s on 4 vCPUs (AMD EPYC).", "r²SCAN+rVV10 relaxation in VASP, with the learned potential PET-MAD choosing the steps, 11 runs (115 to 117 atoms): 178 to 597 s each on 32 vCPUs (AMD EPYC, Intel Xeon).", "r²SCAN+rVV10 single point in VASP, after a rough start in RPBE, 13 runs (115 to 117 atoms): 165 to 367 s each on 32 vCPUs (AMD EPYC, Intel Xeon).", "r²SCAN+rVV10 relaxation of a molecule in VASP, with the learned potential PET-MAD choosing the steps (2 atoms): 112 s on 8 vCPUs (AMD EPYC).", "r²SCAN+rVV10 single point of a molecule in VASP, after a rough start in RPBE (2 atoms): 94 s on 8 vCPUs (AMD EPYC).", "r²SCAN+rVV10 search for saddles and their ends in VASP, with the learned potential PET-MAD choosing the steps (117 atoms): 5,570 s on 32 vCPUs (AMD EPYC).", "first guesses at the step's saddles with the learned potential PET-MAD and D3(BJ) (117 atoms): 489 s on 16 vCPUs (AMD EPYC).", "relaxations with a learned potential, and not DFT (117 atoms): 68 s on one shared H100.", "checks of the proposed structures with the learned potential PET-MAD and D3(BJ) (117 atoms): 30 s on 8 vCPUs (AMD EPYC).", "rev-vdW-DF2 single point in VASP, after a rough start in RPBE, 6 runs (115 to 117 atoms): 105 to 183 s each on 16 vCPUs (AMD EPYC, Intel Xeon).", "RPBE single point in VASP, after a rough start in RPBE, 6 runs (115 to 117 atoms): 97 to 142 s each on 16 vCPUs (AMD EPYC, Intel Xeon).", "HSE06-D3(BJ) single point in VASP, after a rough start in RPBE, 6 runs (115 to 117 atoms): 235 to 338 s each on 32 vCPUs (AMD EPYC).", "rev-vdW-DF2 single point of a molecule in VASP, after a rough start in RPBE (2 atoms): 34 s on 8 vCPUs (AMD EPYC).", "RPBE single point of a molecule in VASP, after a rough start in RPBE (2 atoms): 20 s on 8 vCPUs (AMD EPYC).", "HSE06-D3(BJ) single point of a molecule in VASP, after a rough start in RPBE (2 atoms): 30 s on 8 vCPUs (AMD EPYC).", "r²SCAN+rVV10 force constants by finite differences in VASP, 5 runs (115 to 117 atoms): 3,390 to 5,237 s each on 32 vCPUs (AMD EPYC, Intel Xeon).", "r²SCAN+rVV10 force constants by finite differences in VASP (2 atoms): 263 s on 8 vCPUs (AMD EPYC).", "search for adsorbed complexes with the learned potential PET-MAD and D3(BJ) (117 atoms): 825 s on 16 vCPUs (AMD EPYC)."]}